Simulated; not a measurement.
{"formula": "Ba4SbPCl2", "space_group": "P2/m", "property": "band gap", "method": {"name": "HSE06, without phonons or spin–orbit coupling, but for the values that name the coupling", "program": "our DFT code", "known_error": "In our tests on 150 semiconductors to which it gave 1 to 4 eV, HSE06 missed the measured gap by 0.3 eV on average, and was up to about 1 eV too narrow in ionic ones."}, "notes": ["The change that spin–orbit coupling makes to the gap is from HSE06 made self-consistent with it.", "In our tests on 16 gaps under 4 eV, HSE06 with the coupling was 0.2 eV narrower than measured on average, and it can be 1 eV narrower in an ionic crystal."], "structure": {"cell": {"a": 7.905, "b": 4.801, "c": 8.346, "beta": 110.68}, "sites": [["Ba", "2m", 0.2343, 0, 0.7341], ["Ba", "2n", 0.239, 0.5, 0.2604], ["Sb", "1a", 0, 0, 0], ["P", "1f", 0, 0.5, 0.5], ["Cl", "1e", 0.5, 0.5, 0], ["Cl", "1g", 0.5, 0, 0.5]], "relaxed_in": "r²SCAN+rVV10", "starting_structure": "a calculated one from the Alexandria database"}, "values": {"band_gap_eV": 1.34, "gap_type": "direct", "valence_top_at": "Γ", "conduction_bottom_at": "Γ", "least_direct_gap_eV": 1.34, "band_gap_with_spin_orbit_eV": 1.27, "least_direct_gap_with_spin_orbit_eV": 1.27}, "ground_state": {"method": "r²SCAN+rVV10", "program": "our DFT code", "energy_above_hull_meV_per_atom": 55, "band_gap_eV": 0.96, "band_gap_with_spin_orbit_eV": 0.9, "magnetic_order": "none"}, "repeats": [{"of": "relaxation and ground state", "report": ["VASP relaxed Ba₄SbPCl₂ again in r²SCAN+rVV10, from our DFT code's structure but with its own starting spins, with VASP's own PAW files and energies of the elements. Our DFT code's values are in brackets.", "It has space group P2/m, with a = 7.908 Å (7.905 Å), b = 4.803 Å (4.801 Å), c = 8.350 Å (8.346 Å), β = 110.69° (110.68°), and no atom shifted by more than 0.002 Å within the cell.", "Formation energy: −1.940 eV per atom (−1.945).", "Volume: 37.09 Å³ per atom (37.04).", "Gap in HSE06: 1.35 eV (1.34).", "Gap in r²SCAN+rVV10: 0.96 eV (0.96).", "For the gap, VASP ran HSE06 on a coarse k-mesh. Its gap is corrected by the change in our DFT code's from that mesh to the ground state's, which is −0.01 eV."], "run_times": {"this_calculation": ["The learned potential PET-OMat, finite-difference Hessian to precondition DFT's relaxation, 2 runs (8 atoms): 9 to 10 s each on 4 vCPUs (Intel Xeon).", "Our DFT code, HSE06 single point with band energies (8 atoms, 12 k-points, bands at 1 k-point): 4 s on 16 vCPUs (AMD EPYC)."]}}], "run_times": {"this_property": ["Our DFT code, HSE06 single point with band energies (8 atoms, 54 k-points, bands at 6 k-points): 52 s on 16 vCPUs (Intel Xeon).", "Our DFT code, HSE06 single point (8 atoms, 18 k-points): 10 s on 16 vCPUs (Intel Xeon).", "Our DFT code, HSE06+SOC single point (8 atoms, 18 k-points): 30 s on 16 vCPUs (Intel Xeon).", "Together these used 25 vCPU-minutes."]}}